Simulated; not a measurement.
{"formula": "K2AmF7", "space_group": "C2/c", "property": "Bader charges", "method": {"name": "r²SCAN, with Bader's analysis of the density", "program": "our DFT code", "known_error": "In our tests on over 100 crystals, our DFT code's and VASP's mean charges of an element differed by 0.01 e in the median, and by about 0.3 e at most, in perchlorates, where our DFT code's match a calculation with all the electrons."}, "notes": ["A Bader charge is not an oxidation state: in a salt it's usually smaller, and in an alloy it also counts how the atoms share the space.", "Our own script averages the atoms' charges, and gives any maximum of the density on a bond between two like atoms of a non-metal or metalloid to those atoms.", "The values leave out spin–orbit coupling.", "The remaining notes are on the crystal's structure and ground state.", "Nearly all the compounds of Am from which the hull is built are copies of like elements' compounds, so a missing competing phase is likelier than usual.", "A partly filled 5f shell has several states in r²SCAN, and a calculation can end in one that is up to 0.1 eV per atom above the lowest, with another gap and another ranking of the magnetic orders. In our tests against measurement, r²SCAN bound trivalent americium too weakly, by about 0.8 eV for each Am atom, and tetravalent by 0.4. So it can make americium divalent where it really isn't.", "r²SCAN puts the filled 5f levels of americium too high and the empty ones too low, so the real gap may be much wider than r²SCAN's, as it was by 1.5 to 2 eV in our tests of three dioxides.", "r²SCAN can choose the wrong magnetic order, or give one to a crystal that really has none."], "caution": "The crystal's structure or ground state is in some doubt; see the notes after the results.", "values": {"mean_charges_e": {"K": 0.91, "Am": 2.91, "F": -0.68}, "mean_basin_volumes_Å3": {"K": 19.0, "Am": 12.9, "F": 13.9}}, "structure": {"cell": {"a": 13.586, "b": 6.683, "c": 8.01, "beta": 125.37}, "sites": [["K", "8f", 0.1746, 0.0143, 0.2415], ["Am", "4e", 0, 0.5301, 0.25], ["F", "4e", 0, 0.85, 0.25], ["F", "8f", 0.0795, 0.373, 0.072], ["F", "8f", 0.1074, 0.2721, 0.4264], ["F", "8f", 0.181, 0.392, 0.8683]], "relaxed_in": "r²SCAN", "starting_structure": "a guess, made by putting other elements into another crystal's structure, with its cell estimated from like compounds, by learned potentials and a fit to DFT's volumes"}, "ground_state": {"method": "r²SCAN", "program": "our DFT code", "energy_above_hull_meV_per_atom": 18, "magnetic_order": "ferromagnetic"}, "notes_on_the_results": {"notes": ["The remaining notes are on the crystal's structure and ground state.", "The ground state's moments on americium are the spins alone, without the orbital moments that spin–orbit coupling brings. The real moments on americium, and their order, may be quite different, or they may vanish."]}, "run_times": {"this_property": ["Our DFT code, r²SCAN single point with Bader charges (20 atoms, 144 k-points, spin-polarised): 74 s on 16 vCPUs (Intel Xeon)."]}}